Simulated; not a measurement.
{"formula": "YO(NO3)", "space_group": "Pcca", "property": "spin–orbit splittings at the band edges", "method": {"name": "r²SCAN with spin–orbit coupling", "program": "dft", "known_error": "In our tests on 11 semiconductors with no atom heavier than tellurium, r²SCAN's split-off energies were typically 5% under the measured ones (in Carrier and Wei, arXiv:cond-mat/0403409), while its gaps are usually too narrow, and its spin splittings have had only one test against measurement (Sakano et al., arXiv:1205.3005)."}, "notes": ["The bands, and so the gap, were made self-consistent with spin–orbit coupling, with no atom moved.", "The crystal has an inversion, which with time reversal keeps every level twofold, so no band's spins are split.", "Coordinates of k are in the reciprocal axes of the conventional cell.", "The remaining notes are on the crystal's structure and ground state.", "The gap in r²SCAN+rVV10 is typically 20 to 30% too narrow, by our tests."], "caution": "The crystal's structure or ground state is in some doubt; see the notes after the results.", "values": {"r²SCAN_gap_without_the_coupling_eV": 3.3, "r²SCAN_gap_with_the_coupling_eV": 3.3, "valence_top_at": "zone-boundary point k = (0.5, 0, 0)", "conduction_bottom_at": "near k = (0.25, 0, 0)", "valence_spin_splitting_meV": 0, "valence_spin_splitting_coefficient_α_eV_Å": 0, "conduction_spin_splitting_meV": 0, "conduction_spin_splitting_coefficient_α_eV_Å": 0}, "structure": {"cell": {"a": 5.449, "b": 9.185, "c": 5.45}, "sites": [["Y", "4c", 0, 0.1228, 0.25], ["N", "4c", 0, 0.6434, 0.25], ["O", "4c", 0, 0.5136, 0.25], ["O", "4d", 0.25, 0, 0.0105], ["O", "8f", 0.1404, 0.2823, 0.8926]], "relaxed_in": "r²SCAN+rVV10", "starting_structure": "a calculated one from the Materials Project"}, "ground_state": {"method": "r²SCAN+rVV10", "program": "dft", "energy_above_hull_meV_per_atom": 0, "magnetic_order": "none"}, "notes_on_the_results": {"notes": ["Without the coupling, neither edge is a threefold level that lies clear of the other bands, so no split-off energy is given.", "The remaining notes are on the crystal's structure and ground state.", "Only estimates put some other structures of this formula higher, so one may still be lower. They rest partly on a stored DFT result in the DFT code's r²SCAN, shifted by a fit to the scale of the DFT code's r²SCAN+rVV10, and partly on a structure that a learned potential relaxed, and DFT didn't."]}, "run_times": {"this_property": ["r²SCAN single point (24 atoms, 36 k-points): 9 s on 4 vCPUs (AMD EPYC).", "r²SCAN single point (24 atoms, 150 k-points): 8 s on 16 vCPUs (AMD EPYC).", "r²SCAN single point with band energies (24 atoms, 36 k-points, bands at 72 k-points): 12 s on 16 vCPUs (AMD EPYC).", "r²SCAN single point with band energies, 2 runs (24 atoms, 36 k-points): 13 s (bands at 14 k-points) and 15 s (bands at 27 k-points) on 4 vCPUs (AMD EPYC).", "r²SCAN+SOC single point with band energies (24 atoms, 36 k-points, with a search for the band edges over many further k-points): 12 s on 16 vCPUs (AMD EPYC).", "Together these used 11 vCPU-minutes."]}}